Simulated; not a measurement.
{"film": "amorphous In–Zn oxide (In:Zn = 1:5)", "defect": "two H in an oxygen vacancy", "series": "Pairs of H in oxygen vacancies in amorphous In–Zn oxide (In:Zn = 1:5), from site to site", "method": "Plane-wave PAW DFT in our DFT code, at the one k-point (¼, ¼, ¼) and at the film's own fixed lattice. r²SCAN found the structures, with the middle of a smooth cutoff at 330 eV in the searches and then at 540 eV. HSE06, DD-PBE0 and HISS are single points at those structures, at 510 eV. DD-PBE0 has 1/ε∞ = 0.253 of exact exchange, by the film's calculated ε∞, and HISS is a double range-separated hybrid. An even number of electrons was relaxed without spin, and then tested for a lower magnetic state in r²SCAN, but in the hybrids only at saddles with a narrow gap. \"HSE06, relaxed\" is no single point, but has each structure converged again in HSE06. At each charge DFT relaxed starting structures about the site, and for a full shell that stayed there a learned potential proposed more. The lowest form at the site was taken, which needn't be the lowest in the cell. Where hops were searched, it then settled, step by step, into any lower minimum that it reaches with its electrons kept, either over less than 0.2 eV or, if that minimum is no hop away, by a way no higher than its lowest hop. Values are for the settled form unless they say otherwise. At charge 0 only forms with both H on metals were searched, and others may lie lower. At +2, which was searched less widely, the pair is H₂, or one H on metal with a hydroxyl near it. A formation energy has the Fermi level at the conduction edge, counts O from ½O₂ and H from ½H₂ at rest, and has Kumagai and Oba's correction for a charge's images. A level (q/q′) is the Fermi level at which those charges tie. Levels are counted from the same method's conduction edge in the perfect cell, with its atoms at rest, so a negative one is in the gap and a positive one in the band. That edge is at Γ, from a 2×2×2 mesh. Electrons that spread over more than a quarter of the atoms are the band's, and give no value. Atoms' shares and charges, lengths and harmonic wavenumbers are r²SCAN's. A free energy adds the ideal gas and three modes for each atom that comes or goes, and no other change in the film's vibrations or edges. To see whether the glass itself had relaxed, each full shell's form was undone, with any missing O put back in the best of up to 25 holes. A form one hop away wasn't, and may include such a gain. It's the end of one of the lowest few hops, and others may end lower. In, Ga and Zn count as bonded to O within 2.65, 2.35 and 2.5 Å, and to H within 2.45, 2.2 and 2.25. A bond to O is broken or made if it passes that by 0.15 Å on both sides. Coordinates are in Å from the O, the vacant site, the H or the middle of two H.", "film's_making": "The film is modelled by 6 cubic, periodic and stoichiometric cells of 150 atoms, with no surface and no hydrogen of their own. A learned potential cooled each from a melt, at 30 K/ps from 1,900 to 700 K, at no pressure. Most compositions were cooled more slowly, but those like this one then tend to crystallise. 2 more of this film's cells were dropped for beginning to crystallise. r²SCAN relaxed the cells to zero pressure, though a cube keeps a shear stress of about 1 GPa, and aged them: it put a vacancy (neutral, and +2) or a proton at each O, or a hydride beside each metal atom, relaxed, undid that and relaxed again, and kept any form that was over 0.04 eV lower with no O–O or metal–metal bond. A wider search can still find lower ones. A sputtered or ALD film isn't made so, and its structure may differ.", "known_errors": "At 34 sites r²SCAN's search was repeated with twice the effort and another seed. Of their 60 forms, 49 kept their energy within 0.05 eV. Seven came out lower, by up to 0.4 eV (about 30% of r²SCAN's gap), and four higher, by up to 0.75. Forms in five compositions were relaxed again in cells eight times as large, in r²SCAN at the lower cutoff and with no new search. Some bare vacancies then gave their electrons to the band, and fell by 0.4 to 1.5 eV (30% of r²SCAN's gap or more), so the small cell can hold forms that a film wouldn't. They were all three neutral ones whose filled level lay within 0.3 eV of the conduction edge, three of 13 from there to 0.7, and seven of nine at +1 within 0.6, but none of 13 deeper forms. With electrons kept at the defect, 39 levels moved by 0.05 eV (root mean square; 4% of that gap), and 81 formation energies by 0.06, but 20 others, in which more than five atoms move over 0.5 Å, by 0.18 (15%). At the same structures, 16 r²SCAN levels differed in VASP by 0.04 eV, and 40 formation energies by 0.07 (root mean squares; 3 and 5% of the gap). From each method's conduction edge, 29 levels lay on average 0.57 eV higher in r²SCAN than in the RPA with G₀W₀'s edge, and 0.40 higher in HSE06 (19 and 14% of G₀W₀'s gap). DD-PBE0's and HISS's differed from the RPA's by 2 and 5% of it (root mean squares), though their gaps are 17% wider.", "lab_check": "We found no measured thermodynamic level or formation energy of this defect in an amorphous film, so those and their trends with composition are unchecked. HSE06's gap of amorphous InGaZnO₄ is 21% under measured ones, and DD-PBE0's and HISS's are 8 to 9% over.", "cell": {"atoms": "In12 Zn60 O78", "side_Å": 12.24, "film's_density_g/cm³": 5.92}, "site": "cell 3, site 128 (In2Zn2), an O that was chosen at random, apart from its cell's others", "that_O_in_the_perfect_film": {"its_metals_(and_how_many_O_each_has)": "Zn at 1.98 Å (4 O), Zn at 2.01 Å (4 O), In at 2.16 Å (5 O), In at 2.23 Å (5 O)", "Bader_charge_e": -1.28, "electron's_potential_energy_over_the_mean_at_O_eV": -0.19, "atoms_within_3.5_Å_xyz": "O 0.00 0.00 0.00; Zn 0.26 -1.38 1.40; Zn 0.69 1.82 0.50; In -2.09 0.45 -0.29; In 1.75 -0.20 -1.36; O 2.22 1.74 -0.73; O -2.11 1.38 1.57; O 0.78 -1.79 -2.35; O -0.08 2.14 -2.19; O 1.07 1.58 2.40; O 2.79 -1.29 0.18; O -1.54 -1.74 2.13; O -2.16 -0.12 -2.32; O 0.46 -3.20 0.60; Zn -0.10 -3.15 -1.26"}, "cell's_gap_eV": {"r²SCAN": 0.87, "HSE06": 1.99, "DD-PBE0": 2.71, "HISS": 2.87, "HSE06, relaxed": 2.01}, "calculated_static_permittivity_in_the_correction": 12.1, "charges": [{"charge": "+2", "starting_structures": "31, of which 3 went to another place or bonding", "hydrogen_is": "one H on metal and a hydroxyl", "hydrogen": [{"nearest_O_Å": 2.708, "its_metals": "Zn at 1.69 Å (3 O), Zn at 1.76 Å (3 O)", "other_H_Å": 2.772, "Bader_charge_e": -0.45}, {"nearest_O_Å": 1.025, "next_O_Å": 1.49, "between_those_O_Å": 2.51, "nearest_O's_metals": "Zn at 1.94 Å (4 O), In at 2.02 Å (4 O)", "other_H_Å": 2.772, "Bader_charge_e": 0.64}], "from_the_chosen_site_Å": 1.06, "film's_change": {"furthest_move": "Zn by 1.26 Å", "move_over_0.5_Å": "3 Zn, 2 O and 1 In", "bonds_broken": "6 Zn–O", "bonds_made": "1 In–O and 5 Zn–O"}, "atoms_within_3.5_Å_xyz": "H 0.53 -0.49 1.18; H -0.53 0.49 -1.18; O -1.07 -0.36 -1.00; Zn 1.13 1.15 1.37; In -2.15 -0.05 0.67; O 0.20 1.71 -1.60; O 2.58 1.07 0.07; Zn -0.45 -1.50 -2.45; O 1.24 -2.19 -1.45; In 2.71 -0.88 -0.70; Zn 0.66 -1.82 2.22; O -1.79 0.87 2.45; O 0.45 3.02 1.27; Zn -0.13 3.29 -0.60", "H's_wavenumbers_cm⁻¹": [2540, 1389, 1362, 941, 925, 633], "formation_energy_eV": {"r²SCAN": 2.41, "HSE06": 2.53, "DD-PBE0": 3.16, "HISS": 3.31, "HSE06, relaxed": 2.56}, "of_which_the_images'_correction_in_r²SCAN_eV": 0.37, "to_add_for_a_free_energy_eV": {"note": "Those two gases can't be in equilibrium together. In H₂, water sets a far lower potential for O, which wasn't calculated."}}, {"charge": "+1", "starting_structures": "2, of which 2 gave electrons to the conduction band", "no_form": "r²SCAN found none here, and the hybrids weren't tried."}, {"charge": "0", "starting_structures": "39", "hydrogen_is": "two H on metals", "hydrogen": [{"nearest_O_Å": 2.819, "its_metals": "Zn at 1.63 Å (3 O), In at 2.09 Å (4 O)", "other_H_Å": 2.574, "Bader_charge_e": -0.47}, {"nearest_O_Å": 2.355, "its_metals": "Zn at 1.65 Å (3 O), In at 1.83 Å (4 O)", "other_H_Å": 2.574, "Bader_charge_e": -0.42}], "from_the_chosen_site_Å": 0.9, "film's_change": {"furthest_move": "Zn by 0.96 Å", "move_over_0.5_Å": "2 Zn, 1 In and 2 O", "bonds_broken": "3 Zn–O", "bonds_made": "1 In–O and 2 Zn–O"}, "atoms_within_3.5_Å_xyz": "H 0.30 -1.20 0.37; H -0.30 1.20 -0.37; In -1.47 -0.16 0.00; Zn 1.19 1.38 0.31; O -1.54 0.60 1.95; O -1.48 -0.73 -2.10; Zn 0.66 -2.14 1.64; O 1.78 0.76 2.07; O 2.80 1.05 -0.72; O 0.60 1.94 -2.42; Zn 0.11 1.26 2.95; Zn -0.81 0.90 -3.10; In 3.00 -0.94 -1.33; O 0.84 3.28 0.52; O 1.51 -2.32 -2.06; O -3.06 -1.63 0.30", "H's_wavenumbers_cm⁻¹": [1717, 1569, 1044, 756, 573, 523], "formation_energy_eV": {"r²SCAN": 4.09, "HSE06": 3.88, "DD-PBE0": 3.88, "HISS": 3.91, "HSE06, relaxed": 3.87}, "to_add_for_a_free_energy_eV": {"for its H, against 0.05 bar of H₂": {"100 °C": 0.61}, "note": "Those two gases can't be in equilibrium together. In H₂, water sets a far lower potential for O, which wasn't calculated."}}], "level_(+2/0)_from_the_conduction_edge_eV": {"r²SCAN": 0.84, "HSE06": 0.68, "DD-PBE0": 0.36, "HISS": 0.3, "HSE06, relaxed": 0.66}, "stable_charge_at_the_conduction_edge,_before_any_hop": {"r²SCAN": "+2", "HSE06": "+2", "DD-PBE0": "+2", "HISS": "+2", "HSE06, relaxed": "+2"}, "those_methods_agree_on_it": true, "formation_energy_of_this_site's_vacancy_with_no_H,_before_any_settling_elsewhere,_by_charge_eV": {"+2": {"r²SCAN": 3.5, "HSE06": 3.72, "DD-PBE0": 4.37, "HISS": 4.73, "HSE06, relaxed": 3.74}, "0": {"r²SCAN": 3.91, "HSE06": 3.62, "DD-PBE0": 3.65, "HISS": 4.01, "HSE06, relaxed": 3.61}}, "energy_of_filling_it_from_H₂,_for_each_H,_with_electrons_at_the_conduction_edge_eV": {"from charge 0 to 0": {"r²SCAN": 0.09, "HSE06": 0.13, "DD-PBE0": 0.12, "HISS": -0.05, "HSE06, relaxed": 0.13}, "from charge +2 to 0": {"r²SCAN": 0.29, "HSE06": 0.08, "DD-PBE0": -0.25, "HISS": -0.41, "HSE06, relaxed": 0.07}}, "repeats": [{"method": "Exact exchange with RPA correlation in our DFT code, on r²SCAN's orbitals, with a screening cutoff of 200 eV and at the same k-point and structures. The program warns of so coarse a mesh, but in one InGaZnO₄ cell a 2×2×2 one moved a level and two barriers by under 0.01 eV (about 1% of a barrier). The gap and the edge are G₀W₀'s, on r²SCAN, with a 2×2×2 mesh and a screening cutoff of 100 eV, and the images' correction is r²SCAN's.", "cell's_gap_eV": 2.31, "level_(+2/0)_from_the_conduction_edge_eV": 0.29}], "note_on_the_runs": "A run of rough relaxations has up to four, with the time of all and the steps of the longest.", "run_times": ["rough r²SCAN relaxations of a search, in our DFT code, 36 runs (150 to 151 atoms): 36 to 2,019 s each on 4 vCPUs (AMD EPYC, Intel Xeon).", "relaxations with a learned potential, and not DFT, 2 runs (151 atoms): 6 to 7 s each on one shared H100.", "r²SCAN relaxation and single point, in our DFT code, 3 runs (150 to 151 atoms): 114 to 218 s each on 8 vCPUs (AMD EPYC, Intel Xeon).", "single points in HSE06, DD-PBE0, HISS, with the search for lower states, in our DFT code, 3 runs (150 to 151 atoms): 37 to 51 s each on one H100.", "HSE06 relaxation and single point, in our DFT code, 3 runs (150 to 151 atoms): 19 to 21 s each on one H100.", "r²SCAN force constants by finite differences, in our DFT code, 3 runs (150 to 151 atoms): 178 to 554 s each on 8 vCPUs (AMD EPYC, Intel Xeon).", "the molecule O₂ in each method, in our DFT code (2 atoms): 44 s on one H200.", "the molecule H₂ in each method, in our DFT code (2 atoms): 64 s on one H200.", "single point with r²SCAN, then GW, in our DFT code (150 atoms): 41 s on one H100.", "single point with r²SCAN, then the RPA, in our DFT code, 2 runs (151 atoms): 68 to 76 s each on one H100.", "single points in r²SCAN, HSE06, DD-PBE0, HISS, with the search for lower states, in our DFT code (150 atoms): 119 s on one H100.", "single points in HSE06, with the search for lower states, in our DFT code (150 atoms): 34 s on one H100."]}